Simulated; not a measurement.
{"formula": "Au2Bi3", "space_group": "C2/c", "property": "Bader charges", "method": {"name": "r²SCAN+rVV10, with Bader's analysis of the density", "program": "our DFT code", "known_error": "In our tests on over 100 crystals, our DFT code's and VASP's mean charges of an element differed by 0.01 e in the median, and by about 0.3 e at most, in perchlorates, where our DFT code's match a calculation with all the electrons."}, "notes": ["A Bader charge is not an oxidation state: in a salt it's usually smaller, and in an alloy it also counts how the atoms share the space.", "Our own script averages the atoms' charges, and gives any maximum of the density on a bond between two like atoms of a non-metal or metalloid to those atoms.", "Electrons between the atoms, as in an electride, count as an atom's unless the density has a maximum there.", "The values leave out spin–orbit coupling."], "structure": {"cell": {"a": 11.404, "b": 7.915, "c": 7.07, "beta": 120.31}, "sites": [["Au", "8f", 0.0842, 0.2461, 0.1467], ["Bi", "4e", 0, 0.5763, 0.25], ["Bi", "8f", 0.1766, 0.0623, 0.5676]], "relaxed_in": "r²SCAN+rVV10", "starting_structure": "a calculated one from the Alexandria database"}, "values": {"mean_charges_e": {"Au": -0.62, "Bi": 0.41}, "mean_basin_volumes_Å3": {"Au": 25.0, "Bi": 29.2}}, "ground_state": {"method": "r²SCAN+rVV10", "program": "our DFT code", "energy_above_hull_meV_per_atom": 60, "magnetic_order": "none"}, "notes_on_the_results": {"notes": ["The remaining notes are on the crystal's structure and ground state.", "Another structure of this formula, one from Alexandria in space group P2_1/m, lies 18 meV per atom below the crystal."]}, "run_times": {"this_property": ["Our DFT code, r²SCAN+rVV10 single point with Bader charges (10 atoms, 7×7×7 k-mesh): 24 s on 16 vCPUs (Intel Xeon)."]}}